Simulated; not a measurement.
{"formula": "TlCuScF6", "space_group": "C2", "property": "refractive index and optical absorption", "method": {"name": "r²SCAN by independent particles, moved to HSE06's gap, without excitons, local fields, phonons or spin–orbit coupling", "program": "dft", "known_error": "We have no test on magnets, and in our tests on 54 other crystals with direct gaps over 1.2 eV, it missed the refractive index measured below the gap by 3% on average."}, "notes": ["The onsets share the error of HSE06's gap. In our tests on 44 magnetic insulators of 3d metals, HSE06 missed the measured gap, mostly an edge of absorption, by 0.7 eV on average, and was usually too wide.", "Coordinates of k are in the reciprocal axes of the conventional cell.", "The remaining notes are on the crystal's structure and ground state.", "r²SCAN can choose the wrong magnetic order, or give one to a crystal that really has none."], "caution": "Some of these results are doubtful; see the notes after them.", "values": {"refractive_index_at_long_wavelengths": 1.52, "electronic_permittivity": 2.3, "refractive_index_at_589_nm": 1.53, "refractive_index_at_589_nm_by_polarisation": {"at 42° from a": 1.5, "along b": 1.54, "at 44° from c": 1.55}, "birefringence_at_long_wavelengths": 0.04, "birefringence_at_589_nm": 0.043, "abbe_number": 57, "onset_of_direct_absorption_at_1_per_μm_eV": 4.33, "onset_above_band_gap_eV": 0.08, "onset_of_direct_absorption_at_10_per_μm_eV": 7.09, "direct_absorption_at_589_nm_per_μm": 0, "efficiency_of_an_ideal_solar_cell_0.5_μm_thick_by_direct_absorption_percent": 0.0}, "structure": {"cell": {"a": 5.616, "b": 9.196, "c": 5.983, "beta": 92.06}, "sites": [["Tl", "2a", 0, 0, 0], ["Cu", "2b", 0, 0.3283, 0.5], ["Sc", "2b", 0, 0.6662, 0.5], ["F", "4c", 0.1216, 0.4862, 0.6796], ["F", "4c", 0.1646, 0.798, 0.7126], ["F", "4c", 0.1866, 0.1849, 0.6627]], "relaxed_in": "r²SCAN", "starting_structure": "a calculated one from the Alexandria database"}, "ground_state": {"method": "r²SCAN", "program": "dft", "energy_above_hull_meV_per_atom": 56, "magnetic_order": "ferromagnetic", "kind_of_order_is_decided_in_this_method": false}, "notes_on_the_results": {"notes": ["Every transition is moved up by 2.76 eV, which makes the least direct gap 4.33 eV, as in HSE06. The band gap in HSE06 is 4.25 eV, and without a phonon or the flip of a spin nothing is absorbed between the two.", "The transition across r²SCAN's least direct gap, at the zone-boundary point k = (0.5, 0.5, −0.5), is weak: its Kane energy 2|p|²/m is 0.01 eV, as a mean over polarisations. No transition at that point up to 3.0 eV higher has a mean Kane energy of 1 eV.", "The polarisations' onsets lie close together: their spread, from where one reaches 1 per μm to where all do, is 0.01 eV.", "Up to 11 eV, the mean ε₂, smoothed by 0.1 eV, has peaks of 0.24 at 5.2 eV, 0.32 at 5.6 eV and 2.8 at 9.1 eV.", "The shift exceeds the gap that it corrects, so the strength of the absorption near the edge is uncertain. Where that absorption is strong, the index is uncertain too, even at long wavelengths. In a magnet one shift for all transitions is crude, and those within an ion's own shell, which colour many such crystals, are missing. If p, d or f levels of Tl form a band edge, spin–orbit coupling mixes them, which can brighten a weak or forbidden transition, though not one that parity forbids.", "The remaining notes are on the crystal's structure and ground state.", "The magnetic order is undecided, since the lowest states are too close to rank with confidence.", "Without a U, the gap in r²SCAN of a compound with moments on an open d shell can be several times too narrow."]}, "run_times": {"this_property": ["HSE06 single point with band energies (9 atoms, 48 k-points, bands at 6 k-points, spin-polarised): 63 s on 16 vCPUs (Intel Xeon).", "r²SCAN single point with independent-particle optics (9 atoms, 240 k-points, 120-point k-mesh for the optics, 80 bands, k·p interpolation between the k-points, spin-polarised): 44 s on 16 vCPUs (Intel Xeon).", "r²SCAN single point with independent-particle optics (9 atoms, 240 k-points, 1 k-point for the optics, 20 empty bands, spin-polarised): 39 s on 16 vCPUs (Intel Xeon).", "Together these used 39 vCPU-minutes."]}}